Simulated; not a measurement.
{"formula": "GdAl3(BO3)4", "space_group": "R32", "property": "Bader charges", "method": {"name": "r²SCAN, with Bader's analysis of the density", "program": "our DFT code", "known_error": "In our tests on over 100 crystals, our DFT code's and VASP's mean charges of an element differed by 0.01 e in the median, and by about 0.3 e at most, in perchlorates, where our DFT code's match a calculation with all the electrons."}, "notes": ["Sites are numbered by element in the order of the structure's list, and are given only where an element's atoms differ by 0.05 e or more.", "A Bader charge is not an oxidation state: in a salt it's usually smaller, and in an alloy it also counts how the atoms share the space.", "Our own script averages the atoms' charges, and gives any maximum of the density on a bond between two like atoms of a non-metal or metalloid to those atoms.", "The remaining notes are on the crystal's structure and ground state.", "The gap in r²SCAN is typically 20 to 30% too narrow, by our tests.", "r²SCAN can choose the wrong magnetic order, or give one to a crystal that really has none."], "caution": "The crystal's structure or ground state is in some doubt; see the notes after the results.", "values": {"mean_charges_e": {"Gd": 2.24, "Al": 2.61, "B": 2.43, "O": -1.65}, "charges_of_unlike_sites_e": {"O1": -1.67, "O2": -1.68, "O3": -1.62}, "mean_basin_volumes_Å3": {"Gd": 14.1, "Al": 3.2, "B": 1.4, "O": 12.7}}, "structure": {"cell": {"a": 9.307, "c": 7.253}, "sites": [["Gd", "3a", 0, 0, 0], ["Al", "9d", 0.556, 0, 0], ["B", "3b", 0, 0, 0.5], ["B", "9e", 0.4424, 0, 0.5], ["O", "9e", 0.5908, 0, 0.5], ["O", "9e", 0.8513, 0, 0.5], ["O", "18f", 0.0335, 0.2185, 0.1898]], "relaxed_in": "r²SCAN", "starting_structure": "a measured one from the Crystallography Open Database"}, "ground_state": {"method": "r²SCAN", "program": "our DFT code", "energy_above_hull_meV_per_atom": 0, "magnetic_order": "ferromagnetic", "kind_of_order_is_decided_in_this_method": false}, "notes_on_the_results": {"notes": ["The remaining notes are on the crystal's structure and ground state.", "The magnetic order is undecided, since the lowest states are too close to rank with confidence."]}, "run_times": {"this_property": ["Our DFT code, r²SCAN single point with Bader charges (20 atoms, 256 k-points, spin-polarised): 41 s on 16 vCPUs (AMD EPYC)."]}}